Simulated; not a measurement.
{"formula": "Li2Mn(CO3)(PO4)", "space_group": "P2_1/m", "property": "effective masses", "method": {"name": "r²SCAN+U without spin–orbit coupling or phonons, as the bare bands' conductivity masses, averaged over each edge's carriers at 300 K", "program": "The DFT code and BoltzTraP2 26.3.1"}, "notes": ["A carrier's mass is the harmonic mean over directions.", "The distance to the next band is the least at one k-point, among the states within 0.1 eV of the edge.", "A density-of-states mass is that of one band with both spins which would hold as many carriers.", "The moments are held in their order, which a real crystal may have lost at 300 K. Another order, even of nearly the same energy, can halve or double a heavy mass.", "Values are capped at 50 mₑ. A heavier mass is only rough, and the interpolation's noise can make it far too light.", "These masses can depend strongly on the U, and with the same U two codes differed by a quarter in one of our tests. Real carriers in such a crystal may hop as small polarons, which are left out.", "Coordinates of k are in the reciprocal axes of the conventional cell.", "The remaining notes are on the crystal's structure and ground state.", "In our tests on oxides, the gap in r²SCAN with a U missed measured ones by 0.5 eV on average, and was about as often too wide as too narrow.", "r²SCAN+U can choose the wrong magnetic order, or give one to a crystal that really has none."], "caution": "Some of these results are doubtful; see the notes after them.", "structure": {"cell": {"a": 5.073, "b": 6.204, "c": 8.463, "beta": 91.82}, "sites": [["Li", "4f", 0.2168, 0.0195, 0.2873], ["Mn", "2e", 0.7732, 0.25, 0.1493], ["C", "2e", 0.7163, 0.25, 0.4465], ["P", "2e", 0.2971, 0.25, 0.9304], ["O", "2e", 0.1924, 0.25, 0.0978], ["O", "2e", 0.5026, 0.25, 0.362], ["O", "2e", 0.604, 0.25, 0.9438], ["O", "2e", 0.7305, 0.25, 0.5948], ["O", "2e", 0.9343, 0.25, 0.3645], ["O", "4f", 0.1997, 0.0551, 0.8339]], "relaxed_in": "r²SCAN+U (U = 1.7 eV on Mn)", "starting_structure": "a calculated one from the Materials Project"}, "values": {"electron_mass_mₑ": 1.4, "electron_masses_by_direction_mₑ": {"along b": 0.51, "along c": 7.1, "along a": "over 50"}, "electron_density_of_states_mass_mₑ": 2.9, "effective_density_of_conduction_states_at_300_K_per_cm3": 1.2e+20, "conduction_bottom_at": "near k = (0.16, 0, 0.03)", "distance_to_the_next_conduction_band_of_its_spin_eV": 0.17, "distance_to_the_conduction_bottom_of_the_other_spin_eV": 2.22, "hole_mass_mₑ": 7.2, "hole_masses_by_direction_mₑ": {"along b": 3.4, "normal to the bc plane": 12, "along c": 25}, "hole_density_of_states_mass_mₑ": 8.5, "effective_density_of_valence_states_at_300_K_per_cm3": 6.2e+20, "valence_top_at": "near k = (0, 0.4, 0.5)", "distance_to_the_next_valence_band_of_its_spin_eV": 0.0, "distance_to_the_valence_top_of_the_other_spin_eV": 0.87}, "ground_state": {"method": "r²SCAN+U", "program": "dft", "energy_above_hull_meV_per_atom": 28, "magnetic_order": "ferromagnetic", "kind_of_order_is_decided_in_this_method": false}, "notes_on_the_results": {"notes": ["Electrons, whose edge lies at a point near k = (0.16, 0, 0.03): 0.51 mₑ along b, 7.11 along c and 51 along a, with a harmonic mean of 1.41. Their density-of-states mass, that of one band with both spins which would hold as many carriers as all their valleys do, is 2.91 mₑ. At the edge's own wavevector, the next band of its spin lies 0.25 eV higher. Among the states within 0.1 eV of the edge, that vertical distance falls to about 0.17 eV. The other spin's edge lies about 2.22 eV higher.", "HSE06 puts the conduction bottom at Γ, so the electrons' masses may differ from these.", "The gap of these bands, 1.30 eV, is well under HSE06's, 2.78, but HSE06 can overstate the gaps of such compounds, so either may be the nearer.", "The remaining notes are on the crystal's structure and ground state.", "Another structure of this formula, one from the Materials Project in space group P-1, lies 12 meV per atom below the crystal.", "The magnetic order is undecided, since the lowest states are too close to rank with confidence."], "on_the_method": {"known_error": "We have no test on magnets or on bands as narrow as its holes', whose masses depend strongly on the functional and the U, and whose real carriers often hop as small polarons."}}, "run_times": {"this_property": ["r²SCAN+U single point with band energies, 7 runs (24 atoms, 144 k-points, spin-polarised): from 17 s (bands at 1 k-point) to 1.7 min (bands at 320 k-points) on 16 vCPUs, summing to 5.6 min.", "BoltzTraP2, band interpolation and Boltzmann transport (24 atoms, 4 bands, 665 irreducible k-points): 30 s on 4 vCPUs (AMD EPYC).", "Together these used 92 vCPU-minutes."]}}